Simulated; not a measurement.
{"series": "Capture at the (+2/+1) level of Y_Hf in Hf₀.₅Zr₀.₅O₂ in hafnia's polar orthorhombic form, with Hf and Zr in alternate (001) planes, alone and with a neighbouring defect", "what_changes": "the neighbour", "about": "These values are gathered from the members' own records, and the series may have further members that aren't given here. A pair of members is compared in the methods that have both. The methods disagree on it if two put it in opposite orders, each by more than any stated margin, and it's otherwise too close to tell if one is within that margin. Signs are counted likewise. A percentage is null where the mean size is within the margin. Agreement between methods doesn't show that they're right.", "quantities": [{"quantity": "the level above the valence band, in eV", "methods_and_checks": ["DFT, in supercells of 120 to 224 sites, with the screened hybrid HSE06, r²SCAN with 1/ε∞ of exact exchange (DD-r²SCAN), the middle-range hybrid HISS and plain r²SCAN. Each has its own band edges and its own curves, along the line between the two charges' minima. A small v is a vacancy. HSE06's levels passed their lab check, missing 55 measured ones, mostly in Si, Ge and GaN, by 0.13 eV on average (10% of the gap), while HISS's and r²SCAN's failed it. HSE06's differences within a host missed by 0.14 eV, nearly their own mean size, its only three in oxides were about 0.4 eV too shallow, and no gate oxide or silicon nitride was checked."], "members": [{"member": "N_O–Y_Hf", "note": "It lies on site 1 of O's 4 kinds (1 Hf and 2 Zr at a mean 2.11 Å in the crystal). Its own record has further notes. In N_O–Y_Hf(+2), N has left its site.", "HSE06": 1.9, "DD-r²SCAN": 2.05, "HISS": 2.36, "r²SCAN": 0.97}, {"member": "Sc_Hf–Y_Hf", "note": "+1 is never the stable charge. Its own record has further notes. It's outside the gap in r²SCAN. The search for starts, in HSE06 or r²SCAN, met a state well under its own lowest Sc_Hf–Y_Hf(+2), at this charge or another, in which the host had rearranged further or another defect had formed. That state wasn't taken as a start. The search for starts, in HSE06 or r²SCAN, met a state well under its own lowest Sc_Hf–Y_Hf(+1), at this charge or another, in which the host had rearranged further or another defect had formed. That state wasn't taken as a start.", "HSE06": 0.44, "DD-r²SCAN": 0.87, "HISS": 1.01, "r²SCAN": -0.2}, {"member": "Ga_Hf–Y_Hf", "note": "+1 is never the stable charge. Its own record has further notes. It's outside the gap in r²SCAN. The search for starts, in HSE06 or r²SCAN, met a state well under its own lowest Ga_Hf–Y_Hf(+2), at this charge or another, in which the host had rearranged further or another defect had formed. That state wasn't taken as a start. The search for starts, in HSE06 or r²SCAN, met a state well under its own lowest Ga_Hf–Y_Hf(+1), at this charge or another, in which the host had rearranged further or another defect had formed. That state wasn't taken as a start.", "HSE06": 0.5, "HISS": 1.02}, {"member": "Sr_Hf–Y_Hf", "note": "Its own record has further notes. It's outside the gap in r²SCAN. The search for starts, in HSE06 or r²SCAN, met a state well under its own lowest Sr_Hf–Y_Hf(+2), at this charge or another, in which the host had rearranged further or another defect had formed. That state wasn't taken as a start. The search for starts, in HSE06 or r²SCAN, met a state well under its own lowest Sr_Hf–Y_Hf(+1), at this charge or another, in which the host had rearranged further or another defect had formed. That state wasn't taken as a start.", "HSE06": 0.43, "DD-r²SCAN": 0.85, "HISS": 0.96, "r²SCAN": -0.17}, {"member": "Y_Hf–Y_Hf", "note": "Its own record has further notes. It's outside the gap in r²SCAN. The search for starts, in HSE06 or r²SCAN, met a state well under its own lowest Y_Hf–Y_Hf(+2), at this charge or another, in which the host had rearranged further or another defect had formed. That state wasn't taken as a start.", "HSE06": 0.43, "HISS": 0.92, "r²SCAN": -0.16}, {"member": "Y_Hf–Y_Zr", "note": "+1 is never the stable charge. Its own record has further notes. It's outside the gap in r²SCAN. The search for starts, in HSE06 or r²SCAN, met a state well under its own lowest Y_Hf–Y_Zr(+2), at this charge or another, in which the host had rearranged further or another defect had formed. That state wasn't taken as a start. The search for starts, in HSE06 or r²SCAN, met a state well under its own lowest Y_Hf–Y_Zr(+1), at this charge or another, in which the host had rearranged further or another defect had formed. That state wasn't taken as a start.", "HSE06": 0.44, "DD-r²SCAN": 0.86, "HISS": 0.97, "r²SCAN": -0.09}, {"member": "La_Hf–Y_Hf", "note": "Its own record has further notes. It's outside the gap in r²SCAN. The search for starts, in HSE06 or r²SCAN, met a state well under its own lowest La_Hf–Y_Hf(+2), at this charge or another, in which the host had rearranged further or another defect had formed. That state wasn't taken as a start. The search for starts, in HSE06 or r²SCAN, met a state well under its own lowest La_Hf–Y_Hf(+1), at this charge or another, in which the host had rearranged further or another defect had formed. That state wasn't taken as a start.", "HSE06": 0.48, "DD-r²SCAN": 0.86, "HISS": 0.94}, {"member": "La_Zr–Y_Hf", "note": "Its own record has further notes. It's outside the gap in r²SCAN.", "HSE06": 0.48, "DD-r²SCAN": 0.87, "HISS": 0.99}]}, {"quantity": "the mean of the two charges' relaxation energies, in eV", "methods_and_checks": ["DFT, in supercells of 120 to 224 sites, with the screened hybrid HSE06, r²SCAN with 1/ε∞ of exact exchange (DD-r²SCAN), the middle-range hybrid HISS and plain r²SCAN. Each has its own band edges and its own curves, along the line between the two charges' minima. A small v is a vacancy. These missed their lab check: 20 in HSE06, mostly in GaN, were too large by 0.17 eV on average (53% of their mean), as an offset and not a factor, though changes within a host were good to 28%."], "members": [{"member": "N_O–Y_Hf", "note": "It lies on site 1 of O's 4 kinds (1 Hf and 2 Zr at a mean 2.11 Å in the crystal). Its own record has further notes. In N_O–Y_Hf(+2), N has left its site. HSE06's, DD-r²SCAN's, HISS's and r²SCAN's rest on an extended curve.", "HSE06": 3.22, "DD-r²SCAN": 3.38, "HISS": 3.67, "r²SCAN": 2.8}, {"member": "Sc_Hf–Y_Hf", "note": "+1 is never the stable charge. Its own record has further notes. HSE06's, DD-r²SCAN's and r²SCAN's rest on an extended curve.", "HSE06": 1.18, "DD-r²SCAN": 1.3, "HISS": 1.43, "r²SCAN": 0.68}, {"member": "Ga_Hf–Y_Hf", "note": "+1 is never the stable charge. Its own record has further notes. HSE06's, DD-r²SCAN's and r²SCAN's rest on an extended curve.", "HSE06": 1.16, "DD-r²SCAN": 1.27, "HISS": 1.4}, {"member": "Sr_Hf–Y_Hf", "note": "Its own record has further notes. HSE06's, DD-r²SCAN's, HISS's and r²SCAN's rest on an extended curve.", "HSE06": 1.18, "DD-r²SCAN": 1.24, "HISS": 1.39, "r²SCAN": 0.74}, {"member": "Y_Hf–Y_Hf", "note": "Its own record has further notes. HSE06's, DD-r²SCAN's, HISS's and r²SCAN's rest on an extended curve.", "HSE06": 1.2, "DD-r²SCAN": 1.25, "HISS": 1.39}, {"member": "Y_Hf–Y_Zr", "note": "+1 is never the stable charge. Its own record has further notes. HSE06's, DD-r²SCAN's and r²SCAN's rest on an extended curve.", "HSE06": 1.12, "DD-r²SCAN": 1.24, "HISS": 1.38, "r²SCAN": 0.63}, {"member": "La_Hf–Y_Hf", "note": "Its own record has further notes. HSE06's, DD-r²SCAN's, HISS's and r²SCAN's rest on an extended curve.", "HSE06": 1.27, "DD-r²SCAN": 1.26, "HISS": 1.39}, {"member": "La_Zr–Y_Hf", "note": "Its own record has further notes. HSE06's, DD-r²SCAN's and r²SCAN's rest on an extended curve.", "HSE06": 1.2, "DD-r²SCAN": 1.26, "HISS": 1.38}]}, {"quantity": "the classical barrier to capturing an electron, in eV, where the level is in the gap and the curves give one under 2.5", "methods_and_checks": ["DFT, in supercells of 120 to 224 sites, with the screened hybrid HSE06, r²SCAN with 1/ε∞ of exact exchange (DD-r²SCAN), the middle-range hybrid HISS and plain r²SCAN. Each has its own band edges and its own curves, along the line between the two charges' minima. A small v is a vacancy. These missed their lab check: half of 16 in HSE06 were 0.12 to 2.3 eV where the measured activation energy is under 0.09, so a high one doesn't show that the real capture is slow."], "members": [{"member": "N_O–Y_Hf", "note": "It lies on site 1 of O's 4 kinds (1 Hf and 2 Zr at a mean 2.11 Å in the crystal). Its own record has further notes. In N_O–Y_Hf(+2), N has left its site. HSE06's, DD-r²SCAN's, HISS's and r²SCAN's rest on an extended curve.", "HSE06": 0.01, "DD-r²SCAN": 0.0, "HISS": 0.03, "r²SCAN": 0.01}, {"member": "Sc_Hf–Y_Hf", "note": "+1 is never the stable charge. Its own record has further notes. HSE06's is over 2.5."}, {"member": "Ga_Hf–Y_Hf", "note": "+1 is never the stable charge. Its own record has further notes. HSE06's is over 2.5."}, {"member": "Sr_Hf–Y_Hf", "note": "Its own record has further notes. HSE06's is over 2.5."}, {"member": "Y_Hf–Y_Hf", "note": "Its own record has further notes. HSE06's is over 2.5."}, {"member": "Y_Hf–Y_Zr", "note": "+1 is never the stable charge. Its own record has further notes. HSE06's is over 2.5."}, {"member": "La_Hf–Y_Hf", "note": "Its own record has further notes. HSE06's rests on an extended curve."}, {"member": "La_Zr–Y_Hf", "note": "Its own record has further notes. HSE06's is over 2.5."}]}, {"quantity": "the classical barrier to capturing a hole, in eV, where the level is in the gap and the curves give one under 2.5", "methods_and_checks": ["DFT, in supercells of 120 to 224 sites, with the screened hybrid HSE06, r²SCAN with 1/ε∞ of exact exchange (DD-r²SCAN), the middle-range hybrid HISS and plain r²SCAN. Each has its own band edges and its own curves, along the line between the two charges' minima. A small v is a vacancy. These missed their lab check: half of 16 in HSE06 were 0.12 to 2.3 eV where the measured activation energy is under 0.09, so a high one doesn't show that the real capture is slow."], "members": [{"member": "N_O–Y_Hf", "note": "It lies on site 1 of O's 4 kinds (1 Hf and 2 Zr at a mean 2.11 Å in the crystal). Its own record has further notes. In N_O–Y_Hf(+2), N has left its site.", "DD-r²SCAN": 0.07, "HISS": 0.07}, {"member": "Sc_Hf–Y_Hf", "note": "+1 is never the stable charge. Its own record has further notes. DD-r²SCAN's rests on an extended curve.", "DD-r²SCAN": 0.03, "HISS": 0.03}, {"member": "Ga_Hf–Y_Hf", "note": "+1 is never the stable charge. Its own record has further notes. HSE06's and DD-r²SCAN's rest on an extended curve.", "HSE06": 0.09, "DD-r²SCAN": 0.02, "HISS": 0.02}, {"member": "Sr_Hf–Y_Hf", "note": "Its own record has further notes. HSE06's, DD-r²SCAN's and HISS's rest on an extended curve.", "DD-r²SCAN": 0.02, "HISS": 0.03}, {"member": "Y_Hf–Y_Hf", "note": "Its own record has further notes. HSE06's, DD-r²SCAN's and HISS's rest on an extended curve.", "DD-r²SCAN": 0.03, "HISS": 0.04}, {"member": "Y_Hf–Y_Zr", "note": "+1 is never the stable charge. Its own record has further notes. DD-r²SCAN's rests on an extended curve.", "HSE06": 0.09, "DD-r²SCAN": 0.02, "HISS": 0.03}, {"member": "La_Hf–Y_Hf", "note": "Its own record has further notes. HSE06's, DD-r²SCAN's and HISS's rest on an extended curve.", "DD-r²SCAN": 0.02, "HISS": 0.03}, {"member": "La_Zr–Y_Hf", "note": "Its own record has further notes. DD-r²SCAN's rests on an extended curve.", "HSE06": 0.09, "DD-r²SCAN": 0.02, "HISS": 0.02}]}]}